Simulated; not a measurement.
{"formula": "RbAtBr4", "space_group": "C2/c", "property": "electric field gradients and quadrupole couplings", "method": {"name": "r²SCAN+rVV10", "program": "dft", "known_error": "In our tests on 74 crystals, 83 quadrupole couplings of various elements lay typically 10% from the measured ones, and within 25% four times in five, though small ones can be far off."}, "notes": ["The gradients are for atoms at rest. Vzz is the tensor's principal value of largest size. A coupling is the size of eQVzz/h, for the isotope's tabulated quadrupole moment Q (Stone, IAEA, INDC(NDS)-0833, 2021). A site's number counts its element's sites in the structure's order.", "Spin–orbit coupling is left out, which can move the gradients at and beside At. In our tests it moved some heavy elements' by next to nothing, and Bi's in Bi₂Se₃ by over half.", "We haven't compared a gradient at At with measurement, so the known error doesn't cover it.", "The remaining notes are on the crystal's structure and ground state.", "Nearly all the compounds of At from which the hull is built are copies of like elements' compounds, so a missing competing phase is likelier than usual.", "Spin–orbit coupling, left out unless a result names it, is strong in At. In our r²SCAN tests it raised four astatides' formation energies by 0.2 eV per At atom, lowered KAtF₄'s by as much, and narrowed the astatides' gaps by up to 0.9 eV.", "The gap of a halide in r²SCAN+rVV10 is typically 25 to 35% too narrow, by our tests.", "With spin–orbit coupling a gap in r²SCAN+rVV10 is usually too narrow, so it needn't be nearer the real one than the gap without."], "values": {"sites": {"Rb": {"Vzz_1e21_V_per_m2": 2.2, "asymmetry": 0.75, "isotope": "87Rb", "quadrupole_coupling_size_MHz": 7.1, "highest_NQR_line_MHz": 3.87}, "At": {"Vzz_1e21_V_per_m2": -359, "asymmetry": 0.01}, "Br1": {"Vzz_1e21_V_per_m2": 46.4, "asymmetry": 0.07, "Vzz_axis": "towards a neighbouring At", "isotope": "79Br", "quadrupole_coupling_size_MHz": 346, "highest_NQR_line_MHz": 173}, "Br2": {"Vzz_1e21_V_per_m2": 46.5, "asymmetry": 0.16, "Vzz_axis": "towards a neighbouring At", "isotope": "79Br", "quadrupole_coupling_size_MHz": 347, "highest_NQR_line_MHz": 174}}}, "structure": {"cell": {"a": 13.15, "b": 5.977, "c": 11.204, "beta": 98.23}, "sites": [["Rb", "4e", 0, 0.2475, 0.25], ["At", "4c", 0.25, 0.25, 0], ["Br", "8f", 0.0427, 0.2459, 0.9212], ["Br", "8f", 0.229, 0.103, 0.6534]], "relaxed_in": "r²SCAN+rVV10", "starting_structure": "a guess, made by putting other elements into another crystal's structure, with its cell estimated from like compounds, by learned potentials and a fit to DFT's volumes"}, "ground_state": {"method": "r²SCAN+rVV10", "program": "dft", "energy_above_hull_meV_per_atom": 0, "magnetic_order": "none"}, "notes_on_the_results": {"notes": ["By Löwdin's projections, Br1's p orbital along the axis of Vzz holds 1.52 electrons, and the two across it 1.95 each on average; Br2's p orbital along the axis of Vzz holds 1.52 electrons, and the two across it 1.95 each on average. These counts move charge from anions to cations, so they compare only between sites with like neighbours, and to about 0.03 electron. In our tests such counts followed large changes of a gradient, but not always those of about 10%."]}, "run_times": {"this_property": ["r²SCAN+rVV10 single point with electric field gradients (12 atoms, 98 k-points): 16 s on 16 vCPUs (Intel Xeon).", "r²SCAN+rVV10 single point (12 atoms, 98 k-points): 17 s on 16 vCPUs (Intel Xeon).", "Together these used 8.8 vCPU-minutes."]}}